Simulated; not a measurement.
{"formula": "ZnSc2F8", "space_group": "C2/m", "property": "relaxed structure and formation energy", "method": {"name": "r²SCAN", "program": "dft", "known_error": "On oxides and halides in our tests, it missed measured formation enthalpies by 0.07 eV per atom and volumes by 1% on average. Its competing phases and elements may have used any of our builds. Put on one zero, their energies agreed within 0.13 meV per atom in nine of ten, but about one magnetic run in fifty ended in another state."}, "notes": ["A learned potential took the relaxation's first steps, and DFT finished it. No distortion of lower symmetry was looked for, except any that an order of spins or orbitals brings, so the crystal may be unstable against one.", "The hull is built from a list of measured and predicted phases of these elements, in the same method. Most of those were relaxed by a learned potential and then loosely by DFT, which in a few left the potential's cell as it was.", "In our tests the cohesive energies of 22 transition metals missed by 0.4 eV per atom on average, and a compound carries its elements' errors in proportion.", "A label such as F1 counts that element's sites, in the structure's order.", "Our list of phases has no other structure of this formula, so none was compared.", "The gap of a halide in r²SCAN is typically 25 to 35% too narrow, by our tests."], "structure": {"cell": {"a": 8.576, "b": 6.507, "c": 4.941, "beta": 104.93}, "sites": [["Zn", "2a", 0, 0, 0], ["Sc", "4i", 0.3203, 0, 0.5704], ["F", "4i", 0.155, 0, 0.7827], ["F", "4i", 0.435, 0, 0.249], ["F", "8j", 0.1481, 0.1958, 0.2894]], "relaxed_in": "r²SCAN", "before_relaxation": {"source": "a calculated one from the Alexandria database", "space_group": "C2/m", "cell": {"a": 8.626, "b": 6.599, "c": 5.082, "beta": 104.45}, "sites": [["Zn", "2a", 0, 0, 0], ["Sc", "4i", 0.3194, 0, 0.5681], ["F", "4i", 0.1605, 0, 0.7918], ["F", "4i", 0.4371, 0, 0.2549], ["F", "8j", 0.1476, 0.1948, 0.2957]]}}, "values": {"formation_energy_eV_per_atom": -3.767, "energy_above_hull_meV_per_atom": 35, "cohesive_energy_eV_per_atom": 5.27, "band_gap_eV": 6.22, "gap_is_direct": false, "least_direct_gap_eV": 6.37, "density_g_per_cm3": 3.83, "volume_Å3_per_atom": 12.11, "magnetic_order": "none", "dimensions_of_bonding": 3, "is_polar": false, "nearest_neighbours_Å": {"Zn–F": 1.91, "Sc–F": 1.97}, "neighbours": {"Zn": "6 F (2 at 1.91 and 4 at 2.08 Å) [ZnF₆ octahedron, angles 75 to 105°]", "Sc": "7 F at 1.97 to 2.16 Å", "F1": "1 Zn at 1.91 Å and 1 Sc at 1.97 Å (Zn–F–Sc 178°)", "F2": "2 Sc at 2.06 and 2.07 Å (107° apart)", "F3": "1 Zn at 2.08 Å and 2 Sc at 2.09 and 2.16 Å"}, "shortest_distances_of_other_pairs_Å": {"Sc–Sc": 3.33, "Zn–Sc": 3.39}, "lowest_mixture_of_other_formulas": [{"formula": "ScF3", "space_group": "Pm-3m", "share_of_atoms": 0.727, "formation_energy_eV_per_atom": -4.256, "structure_is_from": "the Materials Project"}, {"formula": "ZnF2", "space_group": "P4_2/mnm", "share_of_atoms": 0.273, "formation_energy_eV_per_atom": -2.591, "structure_is_from": "the Materials Project"}], "energy_above_that_mixture_meV_per_atom": 35}, "notes_on_the_results": {"notes": ["Through its 6 F, Zn shares edges with 2 Sc, and corners with 6 Sc. Through its 7 F, Sc shares edges with 1 Zn and 3 Sc, and corners with 3 Zn.", "The formation energy is relative to hcp Zn, hcp Sc (ferromagnetic in r²SCAN, unlike the real metal; the moments lower that metal by about 40 meV per Sc atom) and F₂ molecules.", "No moments survive from a start with parallel spins.", "The band gap is indirect, from the zone-boundary point k = (0, 0, 0.5) to the zone-boundary point k = (1, 0, −0.5). The least direct gap lies at the zone-boundary point k = (1, 0, 0). Here k is in the reciprocal axes of the conventional cell."]}, "run_times": {"relaxation_and_ground_state": ["The learned potential PET-MAD, first guess at the structure, which DFT may not use (11 atoms): 14 s on 4 vCPUs (AMD EPYC).", "r²SCAN single point, 2 runs (11 atoms): 8 s (75 k-points, spin-polarised) and 16 s (324 k-points) on 4 vCPUs (AMD EPYC).", "r²SCAN relaxation (11 atoms, 75 k-points, 5 steps): 12 s on 4 vCPUs (AMD EPYC).", "r²SCAN single point with band energies, 2 runs (11 atoms, 75 k-points): 8 s (bands at 16 k-points) and 16 s (bands at 136 k-points) on 4 vCPUs (AMD EPYC).", "Together these used 4.9 vCPU-minutes."]}}